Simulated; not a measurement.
{"formula": "Ti2Ni2PdPtAl2", "space_group": "P-4m2", "property": "orbital make-up of the electronic states", "method": {"name": "r²SCAN, with Löwdin's projections of the states", "program": "our DFT code", "known_error": "In our tests on 61 crystals, our DFT code and VASP agreed within 0.05 eV on a centre and 1 point on a share nine times in ten, but another choice of orbitals often changes a share by 10 to 60% of itself, and typically moves a centre by 0.1 eV, or by 0.3 for an early metal's d and 0.7 for a metal's p."}, "notes": ["Our DFT code projects the states on free atoms' orbitals, made orthogonal by Löwdin's method, and our own script averages over energy, so counts and shares are approximate.", "A shell's centre is the mean energy of the middle 80% of its filled states, over all its element's atoms, and its marks are the means around their 10% and 90% points. Its count includes its share of the bonds, so a formally empty shell has one too.", "Energies are from the Fermi level, and states are counted down to −12 eV, or −17 for Ti 3d and Al 3p. A shell may have gaps between its marks, so its centre is a mean and needn't be a level. Weight in a distant band can pull a mark far out, and the centre too.", "Densities of states are of both spins, and are converged to about 5%, except beside narrow peaks and in dips. Those at the Fermi level are averaged over about 0.1 eV, so beside a steep edge they take in its tail.", "The rest of the states lies in shells that aren't named, such as most elements' outer s, or in no orbital, as between the atoms. Most metals' empty p shells aren't projected on, so their neighbours' counts and shares take in part of that weight.", "These states are calculated without spin–orbit coupling, which would split Pt 5d."], "values": {"filled_shells": {"Ti 3d": {"electrons_per_atom": 2.8, "centre_eV": -2.67, "lower_mark_eV": -5.7, "upper_mark_eV": -0.3}, "Ni 3d": {"electrons_per_atom": 8.9, "centre_eV": -2.06, "lower_mark_eV": -3.4, "upper_mark_eV": -0.8}, "Pd 4d": {"electrons_per_atom": 9.2, "centre_eV": -4.37, "lower_mark_eV": -5.6, "upper_mark_eV": -2.4}, "Pt 5d": {"electrons_per_atom": 8.9, "centre_eV": -4.68, "lower_mark_eV": -6.0, "upper_mark_eV": -2.4}, "Al 3p": {"electrons_per_atom": 2.6, "centre_eV": -3.77, "lower_mark_eV": -6.6, "upper_mark_eV": -0.8}}, "states_at_the_fermi_level_per_eV_per_atom": 0.81, "mean_states_per_eV_per_atom_in_ranges_from_the_fermi_level": {"−1.5 to 0 eV": 0.54, "−0.3 to 0 eV": 0.73, "0 to 0.3 eV": 0.81, "0 to 1.5 eV": 0.94}, "shares_at_the_fermi_level_percent": {"Ti 3d": 41, "Ni 3d": 29, "Al 3p": 11, "Pt 5d": 6, "Pd 4d": 6, "the rest": 7}, "states_at_the_fermi_level_per_eV_per_atom_of_its_element": {"Ti 3d": 1.33, "Ni 3d": 0.94, "Pd 4d": 0.36, "Pt 5d": 0.38, "Al 3p": 0.37}}, "structure": {"cell": {"a": 4.288, "c": 6.031}, "sites": [["Ti", "2g", 0, 0.5, 0.2509], ["Ni", "1a", 0, 0, 0], ["Ni", "1c", 0.5, 0.5, 0.5], ["Pd", "1b", 0.5, 0.5, 0], ["Pt", "1d", 0, 0, 0.5], ["Al", "2g", 0, 0.5, 0.7521]], "relaxed_in": "r²SCAN", "starting_structure": "a calculated one from the Open Quantum Materials Database"}, "ground_state": {"method": "r²SCAN", "program": "our DFT code", "energy_above_hull_meV_per_atom": 50, "magnetic_order": "none"}, "notes_on_the_results": {"notes": ["Within 1.5 eV of the Fermi level the density of states, per eV and atom and averaged over about 0.1 eV, is highest (1.86) at +1.25 eV. Within 1.5 eV of the Fermi level it is lowest (0.081) at −1.20 eV."]}, "run_times": {"this_property": ["Our DFT code, r²SCAN single point with density of states (8 atoms, 384 k-points, 2,475-point k-mesh for the density of states): 61 s on 4 vCPUs (AMD EPYC)."]}}